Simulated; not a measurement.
{"formula": "CsLiPaTe4", "space_group": "P2_1/m", "property": "electric field gradients and quadrupole couplings", "method": {"name": "r²SCAN+rVV10", "program": "dft", "known_error": "In our tests on 74 crystals, 83 quadrupole couplings of various elements lay typically 10% from the measured ones, and within 25% four times in five, though small ones can be far off."}, "notes": ["The gradients are for atoms at rest. Vzz is the tensor's principal value of largest size. A coupling is the size of eQVzz/h, for the isotope's tabulated quadrupole moment Q (Stone, IAEA, INDC(NDS)-0833, 2021). A site's number counts its element's sites in the structure's order.", "Spin–orbit coupling is left out, which can move the gradients at and beside Pa and Te. In our tests it moved some heavy elements' by next to nothing, and Bi's in Bi₂Se₃ by over half.", "The remaining notes are on the crystal's structure and ground state.", "Few compounds of Pa have been made, so a missing competing phase is likelier than usual.", "DFT can miss strong correlation in the 5f bands of protactinium, so the real states at the Fermi level may be quite different."], "caution": "Some of these results are doubtful; see the notes after them.", "values": {"sites": {"Cs": {"Vzz_1e21_V_per_m2": 3.25, "asymmetry": 0.29, "isotope": "133Cs", "quadrupole_coupling_size_MHz": 0.27, "highest_NQR_line_MHz": 0.057}, "Li": {"Vzz_1e21_V_per_m2": -0.09, "asymmetry": 0.91, "Vzz_axis": "towards a neighbouring Te", "isotope": "7Li", "quadrupole_coupling_size_MHz": 0.086, "highest_NQR_line_MHz": 0.049}, "Pa": {"Vzz_1e21_V_per_m2": null}, "Te1": {"Vzz_1e21_V_per_m2": 4.93, "asymmetry": 0.65}, "Te2": {"Vzz_1e21_V_per_m2": 12.8, "asymmetry": 0.18}, "Te3": {"Vzz_1e21_V_per_m2": 42.9, "asymmetry": 0.11}}}, "structure": {"cell": {"a": 7.683, "b": 6.258, "c": 10.449, "beta": 109.13}, "sites": [["Cs", "2e", 0.2121, 0.25, 0.0486], ["Li", "2e", 0.7359, 0.25, 0.6815], ["Pa", "2e", 0.2716, 0.25, 0.5606], ["Te", "2e", 0.5306, 0.25, 0.8387], ["Te", "2e", 0.5615, 0.25, 0.4153], ["Te", "4f", 0.0209, 0.5084, 0.6895]], "relaxed_in": "r²SCAN+rVV10", "starting_structure": "a calculated one from the Alexandria database"}, "ground_state": {"method": "r²SCAN+rVV10", "program": "dft", "energy_above_hull_meV_per_atom": 56, "magnetic_order": "none"}, "notes_on_the_results": {"notes": ["In 10²¹ V/m², Vzz comes out as +18.9 (asymmetry 0.72) at Pa. That isn't given as a value, since the f shell may be partly filled, and this calculation can't be relied on for which of its orbitals are filled.", "At Cs, Te1, Te2 and Te3, a coarser mesh of k-points may change the gradient by up to a quarter, or by 0.04 × 10²¹ V/m² where it is small.", "Where the asymmetry is near 1, Vzz's sign and axis say little.", "The remaining notes are on the crystal's structure and ground state.", "Spin–orbit coupling takes the ground state's density of states at the Fermi level from 0.16 to 0.26 per eV per atom."]}, "run_times": {"this_property": ["r²SCAN+rVV10 single point with electric field gradients, 2 runs (14 atoms): 40 s (192 k-points) and 85 s (400 k-points) on 16 vCPUs (Intel Xeon)."]}}